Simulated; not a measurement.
{"formula": "Ba6Sb2PS", "space_group": "P2_1/c", "property": "electric field gradients and quadrupole couplings", "method": {"name": "r²SCAN+rVV10", "program": "dft", "known_error": "In our tests on 74 crystals, none a known magnet or with a U, 83 quadrupole couplings lay typically 10% from the measured ones, but small ones can be far off, and in four salts with nearly degenerate d orbitals Fe's Mössbauer splittings were mostly 1.6 to 3 times too large."}, "notes": ["The gradients are for atoms at rest. Vzz is the tensor's principal value of largest size. A coupling is the size of eQVzz/h, for the isotope's tabulated quadrupole moment Q (Stone, IAEA, INDC(NDS)-0833, 2021). A site's number counts its element's sites in the structure's order.", "Spin–orbit coupling is left out, which can move the gradients at and beside Sb. In our tests it moved some heavy elements' by next to nothing, and Bi's in Bi₂Se₃ by over half.", "At Ba1, Ba2, Ba3, P and S, a coarser mesh of k-points may change the gradient by up to a quarter, or by 0.04 × 10²¹ V/m² where it is small.", "The gradients are those of the magnetic state, whose order, uneven filling of the orbitals or slight distortion can give a site a gradient or an asymmetry that the structure's symmetry forbids. Where it makes a site's atoms differ, the largest is given. An NQR line leaves out the hyperfine field of that order, which would split it."], "caution": "Some of these results are doubtful; see the notes after them.", "values": {"sites": {"Ba1": {"Vzz_1e21_V_per_m2": 12.7, "asymmetry": 0.53, "isotope": "137Ba", "quadrupole_coupling_size_MHz": 72.3, "highest_NQR_line_MHz": 37.8}, "Ba2": {"Vzz_1e21_V_per_m2": -15.0, "asymmetry": 0.22, "isotope": "137Ba", "quadrupole_coupling_size_MHz": 85.5, "highest_NQR_line_MHz": 43.1}, "Ba3": {"Vzz_1e21_V_per_m2": -11.6, "asymmetry": 0.11, "isotope": "137Ba", "quadrupole_coupling_size_MHz": 66.2, "highest_NQR_line_MHz": 33.2}, "Sb": {"Vzz_1e21_V_per_m2": -5.44, "asymmetry": 0.69, "Vzz_axis": "at 15° to its shortest bond (to Ba)", "isotope": "121Sb", "quadrupole_coupling_size_MHz": 71.4, "highest_NQR_line_MHz": 19.9}, "P": {"Vzz_1e21_V_per_m2": 1.5, "asymmetry": 0.91}, "S": {"Vzz_1e21_V_per_m2": -1.5, "asymmetry": 0.94, "isotope": "33S", "quadrupole_coupling_size_MHz": 2.51, "highest_NQR_line_MHz": 1.43}}}, "structure": {"cell": {"a": 7.86, "b": 9.018, "c": 13.994, "beta": 123.88}, "sites": [["Ba", "4e", 0.1229, 0.0462, 0.2499], ["Ba", "4e", 0.2377, 0.6927, 0.0614], ["Ba", "4e", 0.3866, 0.1873, 0.0636], ["Sb", "4e", 0.2939, 0.097, 0.7483], ["P", "2a", 0, 0, 0], ["S", "2d", 0.5, 0, 0.5]], "relaxed_in": "r²SCAN+rVV10", "starting_structure": "a calculated one from the Alexandria database"}, "ground_state": {"method": "r²SCAN+rVV10", "program": "dft", "energy_above_hull_meV_per_atom": 68, "magnetic_order": "ferromagnetic", "kind_of_order_is_decided_in_this_method": false}, "notes_on_the_results": {"notes": ["By Löwdin's projections, Sb's p orbital along the axis of Vzz holds 1.33 electrons, and the two across it 1.33 each on average. These counts move charge from anions to cations, so they compare only between sites with like neighbours, and to about 0.03 electron. In our tests an imbalance of under 0.2 electron followed the gradient poorly.", "Where the asymmetry is near 1, Vzz's sign and axis say little.", "The remaining notes are on the crystal's structure and ground state.", "DFT often gives a metal weak moments that the real one lacks, so this one's may not be real."]}, "run_times": {"this_property": ["r²SCAN+rVV10 single point with electric field gradients, 2 runs (20 atoms, spin-polarised): 2.0 min (120 k-points) and 2.8 min (240 k-points) on 16 vCPUs (AMD EPYC).", "r²SCAN+rVV10 single point (20 atoms, 120 k-points, spin-polarised): 2.6 min on 16 vCPUs (AMD EPYC).", "Together these used 2.0 vCPU-hours."]}}